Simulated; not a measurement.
{"formula": "Ca3Cu2Zn2As4", "space_group": "P-3m1", "property": "band gap", "method": {"name": "HSE06, without phonons or spin–orbit coupling, but for the values that name the coupling", "program": "dft", "known_error": "In our tests on 80 compounds of Cu or Ag, HSE06 missed the measured gap by 0.35 eV on average, and was usually too narrow."}, "notes": ["The change that spin–orbit coupling makes to the gap is from HSE06 made self-consistent with it."], "structure": {"cell": {"a": 4.155, "c": 14.911}, "sites": [["Ca", "1a", 0, 0, 0], ["Ca", "2c", 0, 0, 0.2661], ["Cu", "2d", "1/3", "2/3", 0.1347], ["Zn", "2d", "1/3", "2/3", 0.5616], ["As", "2d", "1/3", "2/3", 0.3876], ["As", "2d", "1/3", "2/3", 0.8669]], "relaxed_in": "r²SCAN", "starting_structure": "a calculated one from the Open Quantum Materials Database"}, "values": {"band_gap_eV": 0.67, "gap_type": "direct", "valence_top_at": "Γ", "conduction_bottom_at": "Γ", "least_direct_gap_eV": 0.67, "band_gap_with_spin_orbit_eV": 0.61, "least_direct_gap_with_spin_orbit_eV": 0.61}, "ground_state": {"method": "r²SCAN", "program": "dft", "energy_above_hull_meV_per_atom": 0, "band_gap_eV": 0.21, "magnetic_order": "none"}, "notes_on_the_results": {"notes": ["The conduction bands are as low at A, to within 0.01 eV."]}, "run_times": {"this_property": ["HSE06 single point with band energies, 4 runs (11 atoms): from 32 s (98 k-points, bands at 1 k-point) to 46 s (98 k-points, bands at 4 k-points) on 16 vCPUs (AMD EPYC), summing to 2.6 min.", "r²SCAN+SOC single point with band energies (11 atoms, 72 k-points, with a search for the band edges over many further k-points): 11 s on 16 vCPUs (AMD EPYC).", "HSE06 single point (11 atoms, 72 k-points): 24 s on 16 vCPUs (AMD EPYC).", "HSE06+SOC single point (11 atoms, 72 k-points): 3.0 min on 16 vCPUs (AMD EPYC).", "HSE06+SOC single point with band energies (11 atoms, 72 k-points, bands at 4 k-points): 4.2 min on 32 vCPUs (AMD EPYC).", "Together these used 3.9 vCPU-hours."]}}